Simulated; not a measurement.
{"formula": "TaNi2", "space_group": "I4/mmm", "property": "core-level shift in X-ray photoemission", "of": {"line": "Ta 4f", "reference": "tantalum, in space group 229"}, "method": {"name": "r²SCAN without spin–orbit coupling, with a core electron lifted to the Fermi level on one atom in a supercell of 27 atoms, and the valence electrons relaxed (ΔSCF). Our own script subtracts the reference crystal's result", "program": "VASP 6.6.1", "known_error": "In our tests on 43 lines of metals it missed the measured shifts by 0.3 eV on average, and Pd's and Pt's in intermetallics were about 0.6 too high."}, "notes": ["A positive shift is a higher binding energy than the reference's. The initial-state part is from the level's depth in the ground state, and the screening part is positive where the hole is screened less well than in the reference. Satellites, vibrations and surfaces are left out.", "The level's depth is from the crystal's own cell, and the screening part from two runs of the supercell with the same settings, with the hole and without. There the hole's atom is a species of its own, and the others may have softer PAW files.", "The reference was calculated at its measured structure."], "values": {"binding_energy_from_the_fermi_level_eV": 22.88, "binding_energy_shift_eV": 1.28, "initial_state_part_eV": 1.13, "screening_part_eV": 0.15, "counted_from": "the Fermi level", "reference_counted_from": "the Fermi level"}, "structure": {"cell": {"a": 3.145, "c": 7.827}, "sites": [["Ta", "2a", 0, 0, 0], ["Ni", "4e", 0, 0, 0.3336]], "relaxed_in": "r²SCAN", "starting_structure": "a measured one from the Crystallography Open Database"}, "ground_state": {"method": "r²SCAN", "program": "our DFT code", "energy_above_hull_meV_per_atom": 4, "magnetic_order": "none"}, "run_times": {"this_property": ["VASP, r²SCAN ground state with its core levels, 2 runs: 19 s (1 atom, 23×23×23 k-mesh) and 66 s (3 atoms, 5,400 k-points) on 16 vCPUs (AMD EPYC).", "VASP, r²SCAN ΔSCF core-level binding energy from a ground state and a core-hole run, 2 runs (27 atoms, 4×4×4 k-mesh): 4.3 to 5.0 min each on 16 vCPUs.", "Together these used 2.9 vCPU-hours.", "Its runs, timed or not, include those on its reference."]}}